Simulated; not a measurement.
{"formula": "Pd2P2O7", "space_group": "C2/m", "property": "electric field gradients and quadrupole couplings", "method": {"name": "r²SCAN", "program": "dft", "known_error": "In our tests on 74 crystals, 83 quadrupole couplings of various elements lay typically 10% from the measured ones, and within 25% four times in five, though small ones can be far off."}, "notes": ["The gradients are for atoms at rest. Vzz is the tensor's principal value of largest size. A coupling is the size of eQVzz/h, for the isotope's tabulated quadrupole moment Q (Stone, IAEA, INDC(NDS)-0833, 2021). A site's number counts its element's sites in the structure's order."], "caution": "The crystal's structure or ground state is in some doubt; see the notes after the results.", "structure": {"cell": {"a": 7.978, "b": 8.468, "c": 4.498, "beta": 113.31}, "sites": [["Pd", "4g", 0, 0.3137, 0], ["P", "4i", 0.1746, 0, 0.4175], ["O", "2c", 0, 0, 0.5], ["O", "4i", 0.342, 0, 0.7476], ["O", "8j", 0.1802, 0.1491, 0.2387]], "relaxed_in": "r²SCAN", "starting_structure": "a calculated one from the Open Quantum Materials Database"}, "values": {"sites": {"Pd": {"Vzz_1e21_V_per_m2": null}, "P": {"Vzz_1e21_V_per_m2": 6.03, "asymmetry": 0.6}, "O1": {"Vzz_1e21_V_per_m2": 16.0, "asymmetry": 0.01, "Vzz_axis": "towards a neighbouring P", "isotope": "17O", "quadrupole_coupling_size_MHz": 9.93, "highest_NQR_line_MHz": 2.98}, "O2": {"Vzz_1e21_V_per_m2": -11.2, "asymmetry": 0.77, "Vzz_axis": "at 88° to its shortest bond (to P)", "isotope": "17O", "quadrupole_coupling_size_MHz": 6.95, "highest_NQR_line_MHz": 1.91}, "O3": {"Vzz_1e21_V_per_m2": 11.5, "asymmetry": 0.58, "Vzz_axis": "at 21° to its shortest bond (to P)", "isotope": "17O", "quadrupole_coupling_size_MHz": 7.09, "highest_NQR_line_MHz": 2.01}}}, "ground_state": {"method": "r²SCAN", "program": "dft", "energy_above_hull_meV_per_atom": 46, "magnetic_order": "none"}, "notes_on_the_results": {"notes": ["In 10²¹ V/m², Vzz comes out as −29.7 (asymmetry 0.09) at Pd. That isn't given as a value, since it's what is left of large parts that cancel, on which our codes have disagreed.", "By Löwdin's projections, O1's p orbital along the axis of Vzz holds 1.49 electrons, and the two across it 1.84 each on average; O2's p orbital along the axis of Vzz holds 1.85 electrons, and the two across it 1.60 each on average; O3's p orbital along the axis of Vzz holds 1.51 electrons, and the two across it 1.77 each on average. These counts move charge from anions to cations, so they compare only between sites with like neighbours, and to about 0.03 electron. In our tests such counts followed large changes of a gradient, but not always those of about 10%.", "The remaining notes are on the crystal's structure and ground state.", "The crystal's relaxation began in space group C2 with 11 atoms in the primitive cell, and ended within 0.03 Å of the higher symmetry of space group C2/m.", "The crystal lies 46 meV per atom above another structure of this formula, one from the Materials Project in space group C2/c.", "In our tests on compounds of Rh, Ir, Pd, Pt or Au with oxygen or a halogen, so narrow a gap in r²SCAN was typically 45 to 65% narrower than HSE06's, which may itself be too wide."]}, "run_times": {"this_property": ["r²SCAN single point with electric field gradients (11 atoms, 288 k-points): 31 s on 4 vCPUs (Intel Xeon).", "r²SCAN single point (11 atoms, 288 k-points): 44 s on 4 vCPUs (Intel Xeon).", "Together these used 5.0 vCPU-minutes."]}}